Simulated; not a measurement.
{"formula": "Mg3IrPd2Sn3", "space_group": "P-62m", "property": "optical response and colour of a metal", "method": {"name": "r²SCAN", "program": "dft", "known_error": "In our tests on 21 metals, its reflectance near 633 nm missed the measured one by 4 percentage points in the median, but by 19 to 28 in copper, TiN and AuAl₂, and in an earlier test by 38 in VN."}, "notes": ["The spectrum is that of independent particles, without local fields or spin–orbit coupling. The free electrons' damping isn't calculated, but taken as 0.1 eV. The transitions between bands are smeared by 0.1 eV, and their lifetimes, which would smooth peaks and dips, are left out.", "A reflectance is a flat surface's at normal incidence, and the colour is that of its mirror reflection in daylight. They and ε are means over polarisations. The film is free-standing and has that mean ε, and the sunlight is AM1.5G. The sphere is far smaller than the wavelength, and a value for a range is a mean over photon energy. The dip is the lowest clear local minimum from 390 to 750 nm, and its place is only rough.", "The lowest plasmon is taken as the first energy at which ε₁ rises through zero with an ε₂ under 2, or under 5 if that zero is sharp. The strongest peak of energy loss can lie far higher. Over 8 eV ε₁ often grazes zero, so the plasmon can be many eV wide, and another zero could have counted. Its energy hasn't been tested against measurement."], "structure": {"cell": {"a": 7.598, "c": 3.319}, "sites": [["Mg", "3f", 0.2757, 0, 0], ["Ir", "1b", 0, 0, 0.5], ["Pd", "2c", "1/3", "2/3", 0], ["Sn", "3g", 0.6291, 0, 0.5]], "relaxed_in": "r²SCAN", "starting_structure": "a calculated one from the Alexandria database"}, "values": {"unscreened_plasma_energy_of_free_electrons_eV": 4.37, "least_unscreened_plasma_energy_over_polarisations_eV": 4.19, "polarisation_of_plasmon_and_onset": "along c", "lowest_plasmon_eV": 12.61, "interband_onset_eV": null, "reflectance_percent": {"450 nm": 45, "550 nm": 56, "633 nm": 58, "650 nm": 58}, "permittivity_at_633_nm": {"ε1": -6.1, "ε2": 17}, "dip_in_reflectance": {"wavelength_nm": 440, "reflectance_percent": 44}, "interband_ε2": {"0.5 eV": 42, "0.75 eV": 54, "1 eV": 57, "1.25 eV": 35, "1.5 eV": 26, "2 eV": 16, "3 eV": 14, "5 eV": 8.5}, "plasmonic_quality_−ε1/ε2_at_633_nm": 0.36, "colour_CIELAB": {"L*": 80, "a*": -2, "b*": 9, "C*": 10}, "sunlight_absorbed_by_an_opaque_piece_percent": 39, "daylight_through_a_10_nm_film_percent": 30, "width_of_hyperbolic_range_eV": 0.0, "absorption_of_a_small_sphere_in_water_um2_per_um3": {"400 to 700 nm": 17, "700 to 1350 nm": 5.0}, "mean_interband_ε2_from_800_to_2500_nm": 44}, "ground_state": {"method": "r²SCAN", "program": "dft", "energy_above_hull_meV_per_atom": 99, "magnetic_order": "none"}, "notes_on_the_results": {"notes": ["The free electrons' plasma energy is 4.37 eV (4.2 across c and 4.7 along c). The plasmon is given for light polarised along c, where the crystal conducts best. That polarisation's ε₁ first rises through zero at 0.62 eV, but with an ε₂ of 46 that is too damped to count as a plasmon. The lowest zero that is sharp, or has little loss, is the plasmon at 12.61 eV.", "Up to 8 eV, the mean ε₂ of the transitions between bands has local peaks of 55 at 0.9 eV and 14 at 3.9 eV. For light polarised along c, the ε₂ of the transitions between bands is already over 1 at 0.3 eV, the lowest energy that is looked at, so no onset is given. A clear window, in which it stays under 1 just above the plasmon, is looked for only where the plasmon lies under 5 eV.", "At 633 nm, by axis, ε is 0.37 + 16i across c and −19 + 19i along c. Depending on the polarisation, it reflects 49% across c and 75% along c, a contrast of 25 points by the unrounded values.", "The absorption of a small sphere of it in water has no strong, clear peak between 0.5 and 5 eV, but rises to 64 μm² per μm³ by 5 eV. The sphere's plasmon needs ε₁ near −3.5 and a small ε₂.", "From 1.86 eV to 3.58 eV, ε₁ is negative for one polarisation and positive for another, and that is the widest of several such stretches. But to count as hyperbolic it has to be larger in size than ε₂ in both, and no such range is 0.05 eV wide. Within that stretch it comes nearest at 2.82 eV, where ε is 4.1 + 14i across c and −2.4 + 7.4i along c."]}, "run_times": {"this_property": ["r²SCAN single point with independent-particle optics (9 atoms, 468 k-points, 128 bands, k·p interpolation between the k-points): 2.8 min on 4 vCPUs (Intel Xeon)."]}}